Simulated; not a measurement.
{"formula": "Fr2LiCr3F12", "space_group": "R-3m", "property": "effective masses", "method": {"name": "r²SCAN+U without spin–orbit coupling or phonons, as the bare bands' conductivity masses, averaged over each edge's carriers at 300 K", "program": "The DFT code and BoltzTraP2 26.3.1"}, "notes": ["A carrier's mass is the harmonic mean over directions.", "The distance to the next band is the least at one k-point, among the states within 0.1 eV of the edge.", "A density-of-states mass is that of one band with both spins which would hold as many carriers.", "The moments are held in their order, which a real crystal may have lost at 300 K. Another order, even of nearly the same energy, can halve or double a heavy mass.", "Values are capped at 50 mₑ. A heavier mass is only rough, and the interpolation's noise can make it far too light.", "These masses can depend strongly on the U, and with the same U two codes differed by a quarter in one of our tests. Real carriers in such a crystal may hop as small polarons, which are left out.", "Coordinates of k are in the reciprocal axes of the conventional cell.", "The remaining notes are on the crystal's structure and ground state.", "Nearly all the compounds of Fr from which the hull is built are copies of like elements' compounds, so a missing competing phase is likelier than usual.", "In our tests on five chlorides and bromides, the gap in r²SCAN with a U was up to 1.5 eV too narrow. We have tested no fluoride, whose gap may be several eV too narrow.", "r²SCAN+U can choose the wrong magnetic order, or give one to a crystal that really has none."], "caution": "Some of these results are doubtful; see the notes after them.", "values": {"electron_mass_mₑ": 3.8, "electron_masses_by_direction_mₑ": {"in the ab plane": 2.5, "along c": "over 50"}, "electron_density_of_states_mass_mₑ": 6.5, "effective_density_of_conduction_states_at_300_K_per_cm3": 4.2e+20, "conduction_bottom_at": "zone-boundary point k = (0, 0, 1.5)", "distance_to_the_next_conduction_band_of_its_spin_eV": 0.0, "distance_to_the_conduction_bottom_of_the_other_spin_eV": 1.01, "hole_mass_mₑ": 16, "hole_masses_by_direction_mₑ": {"in the ab plane": 12, "along c": "over 50"}, "hole_density_of_states_mass_mₑ": 20, "effective_density_of_valence_states_at_300_K_per_cm3": 2.3e+21, "valence_top_at": "Γ", "distance_to_the_next_valence_band_of_its_spin_eV": 0.0, "distance_to_the_valence_top_of_the_other_spin_eV": 1.89}, "structure": {"cell": {"a": 7.258, "c": 17.973}, "sites": [["Fr", "6c", 0, 0, 0.37], ["Li", "3a", 0, 0, 0], ["Cr", "9d", 0.5, 0, 0.5], ["F", "18h", 0.1282, 0.8718, 0.1866], ["F", "18h", 0.1333, 0.8667, 0.9347]], "relaxed_in": "r²SCAN+U (U = 1 eV on Cr)", "starting_structure": "a guess, made by putting other elements into another crystal's structure, with its cell estimated from like compounds, by learned potentials and a fit to DFT's volumes"}, "ground_state": {"method": "r²SCAN+U", "program": "dft", "energy_above_hull_meV_per_atom": 0, "magnetic_order": "ferromagnetic", "kind_of_order_is_decided_in_this_method": false}, "notes_on_the_results": {"notes": ["Electrons, whose edge lies at the zone-boundary point k = (0, 0, 1.5): 2.52 mₑ in the ab plane and 2400 along c, with a harmonic mean of 3.78. Their density-of-states mass, that of one band with both spins which would hold as many carriers as all their valleys do, is 6.50 mₑ. Two bands of one spin meet at the edge, to within 5 meV. The other spin's edge lies about 1.01 eV higher.", "The valence band comes within 0.02 eV of its top at the zone-boundary point k = (0, 0, 1.5) too.", "Holes, whose edge lies at Γ: 11.6 mₑ in the ab plane and 62 along c, with a harmonic mean of 15.9. Their band comes within 0.02 eV of that edge at the zone-boundary point k = (0, 0, 1.5), where the gap counts as direct. Their density-of-states mass, that of one band with both spins which would hold as many carriers as all their valleys do, is 20.1 mₑ. Two bands of one spin meet at the edge, to within 5 meV. The other spin's edge lies about 1.89 eV lower.", "HSE06 puts the conduction bottom at Γ, so the electrons' masses may differ from these.", "The remaining notes are on the crystal's structure and ground state.", "The magnetic order is undecided, since the lowest states are too close to rank with confidence."], "on_the_method": {"known_error": "We have no test on magnets or on bands as narrow as its electrons' and holes', whose masses depend strongly on the functional and the U, and whose real carriers often hop as small polarons."}}, "run_times": {"this_property": ["r²SCAN+U single point with band energies, 6 runs (18 atoms, 6×6×6 k-mesh, spin-polarised): from 12 s (bands at 1 k-point) to 2.2 min (bands at 320 k-points) on 16 vCPUs, summing to 6.7 min.", "BoltzTraP2, band interpolation and Boltzmann transport (18 atoms, 9 bands, 352 irreducible k-points): 4 s on 4 vCPUs (AMD EPYC).", "Together these used 1.8 vCPU-hours."]}}